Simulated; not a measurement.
{"formula": "GaCrMoO6", "space_group": "P4_2nm", "property": "electronic permittivity and Born charges", "method": {"name": "HSE06 perturbation theory, with the ions held, on the structure from r²SCAN+U (U = 1 eV on Cr and 2.7 eV on Mo), in its magnetic order", "program": "dft", "known_error": "In our tests of HSE06 on 15 magnetic insulators, beside four in which it gave no value or didn't finish, the electronic permittivity was typically 6% from the measured one, and no crystal's mean error was much over 10%, except in two compounds of Eu, whose values were 20 and 51% too high."}, "notes": ["The indices and the reflectance, at normal incidence, hold well below the gap and above the vibrations, and the polarisability is by Clausius and Mossotti's relation. A single permittivity is a mean over directions, and the single index and the reflectance follow from the mean electronic permittivity. The principal indices are listed lowest first, and the birefringence is their spread.", "Tensors have x along a and y in the plane of a and b, and a Born tensor is that of the atom at its site's listed position, with a row for each direction of the field. An element's sites are numbered in the structure's order.", "The structure's stability wasn't tested in HSE06.", "The remaining notes are on the crystal's structure and ground state.", "In our tests on oxides, the gap in r²SCAN with a U missed measured ones by 0.5 eV on average, and was about as often too wide as too narrow.", "r²SCAN+U can choose the wrong magnetic order, or give one to a crystal that really has none."], "caution": "Some of these results are doubtful; see the notes after them.", "structure": {"cell": {"a": 4.579, "c": 8.869}, "sites": [["Ga", "2a", 0, 0, 0], ["Cr", "2a", 0, 0, 0.3293], ["Mo", "2a", 0, 0, 0.6635], ["O", "4c", 0.1948, 0.1948, 0.8256], ["O", "4c", 0.1956, 0.1956, 0.5043], ["O", "4c", 0.2001, 0.2001, 0.1641]], "relaxed_in": "r²SCAN+U (U = 1 eV on Cr and 2.7 eV on Mo)", "starting_structure": "a calculated one from the Alexandria database"}, "values": {"electronic_permittivity": 5.91, "refractive_index": 2.43, "principal_refractive_indices": [2.39, 2.39, 2.513], "birefringence": 0.123, "reflectance_below_the_gap": 0.174, "electronic_polarisability_Å3_per_formula_unit": 13.8, "electronic_permittivity_tensor": [[5.71, 0, 0], [0, 5.71, 0], [0, 0, 6.31]], "born_charges_e": [{"site": "Ga", "mean": 3.98, "tensor": [[3.81, -0.57, 0], [-0.57, 3.81, 0], [0, 0, 4.33]]}, {"site": "Cr", "mean": 3.7, "tensor": [[3.49, -0.68, 0], [-0.68, 3.49, 0], [0, 0, 4.12]]}, {"site": "Mo", "mean": 8.49, "tensor": [[8.09, -0.78, 0], [-0.78, 8.09, 0], [0, 0, 9.31]]}, {"site": "O1", "mean": -2.73, "tensor": [[-2.44, -1.22, -1.12], [-1.22, -2.44, -1.12], [-0.6, -0.6, -3.3]]}, {"site": "O2", "mean": -2.65, "tensor": [[-2.15, -0.97, 0.67], [-0.97, -2.15, 0.67], [0.66, 0.66, -3.66]]}, {"site": "O3", "mean": -2.71, "tensor": [[-3.1, -1.9, 0.03], [-1.9, -3.1, 0.03], [0.3, 0.3, -1.92]]}]}, "ground_state": {"method": "r²SCAN+U", "program": "dft", "energy_above_hull_meV_per_atom": 45, "magnetic_order": "antiferromagnetic"}, "notes_on_the_results": {"notes": ["Where the gap without exact exchange is narrow or closed, as it is here, HSE06's electronic permittivity can be far off."]}, "run_times": {"this_property": ["HSE06 single point (36 atoms, 32 k-points, spin-polarised): 2.4 min on 16 vCPUs (Intel Xeon).", "HSE06 DFPT permittivity and Born charges with their ground state (36 atoms, 32 k-points, further k-points of its own for the field's response, spin-polarised): 16 min on 32 vCPUs (Intel Xeon).", "Together these used 9.4 vCPU-hours."]}}